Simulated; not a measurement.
{"formula": "FePd8Zn2", "space_group": "Immm", "property": "Bader charges", "method": {"name": "r²SCAN, with Bader's analysis of the density", "program": "our DFT code", "known_error": "In our tests on over 100 crystals, our DFT code's and VASP's mean charges of an element differed by 0.01 e in the median, and by about 0.3 e at most, in perchlorates, where our DFT code's match a calculation with all the electrons."}, "notes": ["Sites are numbered by element in the order of the structure's list, and are given only where an element's atoms differ by 0.05 e or more.", "A Bader charge is not an oxidation state: in a salt it's usually smaller, and in an alloy it also counts how the atoms share the space.", "Our own script averages the atoms' charges, and gives any maximum of the density on a bond between two like atoms of a non-metal or metalloid to those atoms.", "Electrons between the atoms, as in an electride, count as an atom's unless the density has a maximum there.", "The remaining notes are on the crystal's structure and ground state.", "r²SCAN puts the magnetic metals Cr, Fe and Co too low in energy beside many of their compounds, so one that has been made can seem unstable, most of all where that element is among its competing phases.", "r²SCAN can give a metal moments that are too large, or that the real one lacks, and can choose the wrong order."], "values": {"mean_charges_e": {"Fe": 0.85, "Pd": -0.24, "Zn": 0.52}, "charges_of_unlike_sites_e": {"Pd1": -0.2, "Pd2": -0.23, "Pd3": -0.25}, "mean_basin_volumes_Å3": {"Fe": 10.7, "Pd": 16.3, "Zn": 10.7}}, "structure": {"cell": {"a": 4.064, "b": 6.85, "c": 11.705}, "sites": [["Fe", "2a", 0, 0, 0], ["Pd", "4h", 0, 0.1957, 0.5], ["Pd", "4j", 0.5, 0, 0.1449], ["Pd", "8l", 0, 0.2775, 0.1581], ["Zn", "4i", 0, 0, 0.3068]], "relaxed_in": "r²SCAN", "starting_structure": "a calculated one from the Alexandria database"}, "ground_state": {"method": "r²SCAN", "program": "our DFT code", "energy_above_hull_meV_per_atom": 76, "magnetic_order": "ferromagnetic"}, "run_times": {"this_property": ["Our DFT code, r²SCAN single point with Bader charges (11 atoms, 640 k-points, spin-polarised): 64 s on 16 vCPUs (Intel Xeon)."]}}